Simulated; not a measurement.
{"series": "Zr_W in monolayer WSe₂", "what_changes": "the biaxial strain", "about": "These values are gathered from the members' own records, and the series may have further members that aren't given here. A pair of members is compared in the methods that have both. The methods disagree on it if two put it in opposite orders, each by more than any stated margin, and it's otherwise too close to tell if one is within that margin. Signs are counted likewise. A percentage is null where the mean size is within the margin. Agreement between methods doesn't show that they're right.", "quantities": [{"quantity": "the neutral defect's formation energy, with every element from its own phase, in eV", "methods_and_checks": ["Plane-wave DFT, of single defects or pairs in free-standing monolayers, in cells of 72 to 252 sites at Γ, with no spin–orbit coupling. Each charge's lowest shape and spin was searched for, and charged cells are corrected to a lone defect. HSE06, r²SCAN+rVV10 and rev-vdW-DF2 are relaxed on their own lattices. The screened hybrid, whose exact exchange follows the sheet's screening, is a single point on HSE06's structure. X_Y is X on a site of Y, v a vacancy, ad an adatom and i an interstitial. The levels missed their lab check, by about 15% of the gap against 12 that were measured on substrates, and ordered those no better than chance. HSE06's type of doping was right in 24 of 26 cases. No formation energy was checked against a measurement."], "members": [{"member": "-2%", "HSE06": -0.52, "r²SCAN+rVV10": -0.75, "rev-vdW-DF2": -0.61}, {"member": "0%", "HSE06": -0.98, "r²SCAN+rVV10": -1.19, "rev-vdW-DF2": -0.92}, {"member": "+2%", "note": "At the charge 0, r²SCAN+rVV10 has another shape or spin than HSE06, and rev-vdW-DF2 starts from that.", "HSE06": -1.45, "r²SCAN+rVV10": -1.64, "rev-vdW-DF2": -1.31}, {"member": "+4%", "HSE06": -1.96, "r²SCAN+rVV10": -2.19, "rev-vdW-DF2": -1.84}], "agreement": {"margin": 0.1, "all methods": {"on_each_member's_sign": {"agree": 4, "disagree": 0}, "on_each_pair's_order": {"agree": 6, "disagree": 0}}, "r²SCAN+rVV10 against HSE06": {"on_each_member's_sign": {"agree": 4, "disagree": 0}, "on_each_pair's_order": {"agree": 6, "disagree": 0}, "mean_difference": -0.215, "mean_absolute_difference_as_percent_of_the_mean_size": 17.5, "mean_absolute_difference_in_changes_between_members_as_percent_of_their_mean_size": 2.9}, "rev-vdW-DF2 against HSE06": {"on_each_member's_sign": {"agree": 4, "disagree": 0}, "on_each_pair's_order": {"agree": 6, "disagree": 0}, "mean_difference": 0.0575, "mean_absolute_difference_as_percent_of_the_mean_size": 8.4, "mean_absolute_difference_in_changes_between_members_as_percent_of_their_mean_size": 15.7}}}, {"quantity": "the (+1/0) level, in eV above the middle of each method's own gap", "methods_and_checks": ["Plane-wave DFT, of single defects or pairs in free-standing monolayers, in cells of 72 to 252 sites at Γ, with no spin–orbit coupling. Each charge's lowest shape and spin was searched for, and charged cells are corrected to a lone defect. HSE06, r²SCAN+rVV10 and rev-vdW-DF2 are relaxed on their own lattices. The screened hybrid, whose exact exchange follows the sheet's screening, is a single point on HSE06's structure. X_Y is X on a site of Y, v a vacancy, ad an adatom and i an interstitial. The levels missed their lab check, by about 15% of the gap against 12 that were measured on substrates, and ordered those no better than chance. HSE06's type of doping was right in 24 of 26 cases. No formation energy was checked against a measurement."], "members": [{"member": "-2%", "note": "HSE06's gap is 2.15 eV. At the charge +1, r²SCAN+rVV10 has another shape or spin than HSE06, and rev-vdW-DF2 starts from that.", "HSE06": -1.21, "screened hybrid": -1.18, "r²SCAN+rVV10": -1.1, "rev-vdW-DF2": -1.0}, {"member": "0%", "note": "HSE06's gap is 2.08 eV.", "HSE06": -1.14, "screened hybrid": -1.1, "r²SCAN+rVV10": -1.04, "rev-vdW-DF2": -1.03}, {"member": "+2%", "note": "HSE06's gap is 1.79 eV. The defect overlaps its images, so this value depends on the cell's size. In r²SCAN+rVV10 it moves by -0.17 eV from Γ to the zone's boundary. At the charge 0, r²SCAN+rVV10 has another shape or spin than HSE06, and rev-vdW-DF2 starts from that.", "HSE06": -0.97, "screened hybrid": -0.94, "r²SCAN+rVV10": -0.89, "rev-vdW-DF2": -0.88}, {"member": "+4%", "note": "HSE06's gap is 1.49 eV.", "HSE06": -0.86, "screened hybrid": -0.85, "r²SCAN+rVV10": -0.86}], "agreement": {"margin": 0.1, "all methods": {"on_each_member's_sign": {"agree": 4, "disagree": 0}, "on_each_pair's_order": {"agree": 4, "disagree": 0, "too_close_to_tell": 2}}, "screened hybrid against HSE06": {"on_each_member's_sign": {"agree": 4, "disagree": 0}, "on_each_pair's_order": {"agree": 4, "disagree": 0, "too_close_to_tell": 2}, "mean_difference": 0.0275, "mean_absolute_difference_as_percent_of_the_mean_size": 2.6, "mean_absolute_difference_in_changes_between_members_as_percent_of_their_mean_size": 7.4}, "r²SCAN+rVV10 against HSE06": {"on_each_member's_sign": {"agree": 4, "disagree": 0}, "on_each_pair's_order": {"agree": 4, "disagree": 0, "too_close_to_tell": 2}, "mean_difference": 0.0725, "mean_absolute_difference_as_percent_of_the_mean_size": 6.9, "mean_absolute_difference_in_changes_between_members_as_percent_of_their_mean_size": 28.7}, "rev-vdW-DF2 against HSE06": {"on_each_member's_sign": {"agree": 3, "disagree": 0}, "on_each_pair's_order": {"agree": 2, "disagree": 0, "too_close_to_tell": 1}, "mean_difference": 0.137, "mean_absolute_difference_as_percent_of_the_mean_size": 12.3, "mean_absolute_difference_in_changes_between_members_as_percent_of_their_mean_size": 50.0}}}, {"quantity": "the (0/-1) level, in eV above the middle of each method's own gap", "methods_and_checks": ["Plane-wave DFT, of single defects or pairs in free-standing monolayers, in cells of 72 to 252 sites at Γ, with no spin–orbit coupling. Each charge's lowest shape and spin was searched for, and charged cells are corrected to a lone defect. HSE06, r²SCAN+rVV10 and rev-vdW-DF2 are relaxed on their own lattices. The screened hybrid, whose exact exchange follows the sheet's screening, is a single point on HSE06's structure. X_Y is X on a site of Y, v a vacancy, ad an adatom and i an interstitial. The levels missed their lab check, by about 15% of the gap against 12 that were measured on substrates, and ordered those no better than chance. HSE06's type of doping was right in 24 of 26 cases. No formation energy was checked against a measurement."], "members": [{"member": "-2%", "note": "HSE06's gap is 2.15 eV.", "HSE06": -0.41, "screened hybrid": -0.38, "r²SCAN+rVV10": -0.33, "rev-vdW-DF2": -0.25}, {"member": "0%", "note": "HSE06's gap is 2.08 eV.", "HSE06": -0.34, "screened hybrid": -0.31, "r²SCAN+rVV10": -0.27, "rev-vdW-DF2": -0.28}, {"member": "+2%", "note": "HSE06's gap is 1.79 eV. At the charge 0, r²SCAN+rVV10 has another shape or spin than HSE06, and rev-vdW-DF2 starts from that.", "HSE06": -0.17, "screened hybrid": -0.14, "r²SCAN+rVV10": -0.13, "rev-vdW-DF2": -0.17}, {"member": "+4%", "note": "HSE06's gap is 1.49 eV.", "HSE06": -0.03, "screened hybrid": -0.02, "r²SCAN+rVV10": -0.01, "rev-vdW-DF2": 0.01}], "agreement": {"margin": 0.1, "all methods": {"on_each_member's_sign": {"agree": 3, "disagree": 0, "too_close_to_tell": 1}, "on_each_pair's_order": {"agree": 4, "disagree": 0, "too_close_to_tell": 2}}, "screened hybrid against HSE06": {"on_each_member's_sign": {"agree": 3, "disagree": 0, "too_close_to_tell": 1}, "on_each_pair's_order": {"agree": 5, "disagree": 0, "too_close_to_tell": 1}, "mean_difference": 0.025, "mean_absolute_difference_as_percent_of_the_mean_size": 10.5, "mean_absolute_difference_in_changes_between_members_as_percent_of_their_mean_size": 4.6}, "r²SCAN+rVV10 against HSE06": {"on_each_member's_sign": {"agree": 3, "disagree": 0, "too_close_to_tell": 1}, "on_each_pair's_order": {"agree": 5, "disagree": 0, "too_close_to_tell": 1}, "mean_difference": 0.0525, "mean_absolute_difference_as_percent_of_the_mean_size": 22.1, "mean_absolute_difference_in_changes_between_members_as_percent_of_their_mean_size": 16.0}, "rev-vdW-DF2 against HSE06": {"on_each_member's_sign": {"agree": 3, "disagree": 0, "too_close_to_tell": 1}, "on_each_pair's_order": {"agree": 4, "disagree": 0, "too_close_to_tell": 2}, "mean_difference": 0.065, "mean_absolute_difference_as_percent_of_the_mean_size": 27.4, "mean_absolute_difference_in_changes_between_members_as_percent_of_their_mean_size": 38.2}}}]}